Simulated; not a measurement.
{"formula": "Nb2Co3Ir", "space_group": "P6_3/mmc", "property": "magnetic ground state among collinear orders", "method": {"name": "r²SCAN", "program": "dft", "known_error": "On metals of V to Ni other than oxides and halides in our tests, it told rightly whether a magnet has a net moment or is an antiferromagnet in 82 of 96, made strong magnets' net moments 14% too large on average, and gave moments to 13 of 22 that have no magnetic order. Its competing phases and elements may have used any of our builds. Put on one zero, their energies agreed within 0.13 meV per atom in nine of ten, but about one magnetic run in fifty ended in another state."}, "notes": ["The moments are spins alone, and a site's is that within a sphere whose radius is about 0.4 of its atom's shortest bond.", "The values with spin–orbit coupling rest on a further run, with no atom moved and the spins started along c. All the others leave it out.", "r²SCAN puts the magnetic metals Cr, Fe and Co too low in energy beside many of their compounds, so one that has been made can seem unstable, most of all where that element is among its competing phases.", "Plain r²SCAN's moments in the antiferromagnetic metals that we tested were about right where the measured ones are large, but 1 to 2 μB too high where those are about 2 μB or less. Plain r²SCAN also gives moments, small or large, to many metals that have no magnetic order."], "caution": "Some of these results are doubtful; see the notes after them.", "values": {"magnetic_order": "antiferromagnetic", "kind_of_order_is_decided_in_this_method": true, "net_moment_μB_per_formula_unit": 0.0, "site_moments_μB": {"Nb": [0.1, -0.1], "Co": [1.68, -1.68, 1.62, -1.62]}, "with_spin_orbit": {"sizes_of_spin_moments_μB": {"Co": 1.64}}, "without_it_on_the_same_k_points": {"sizes_of_spin_moments_μB": {"Co": 1.64}}, "list_of_orders": [{"order": "the ground state's order (spins opposed in none of the Co–Co pairs at 2.31 Å, 2/3 at 2.45 Å and 1/3 at 4.42 Å)", "energy_meV_per_magnetic_atom": -1.2}, {"order": "parallel spins", "energy_meV_per_magnetic_atom": 0}, {"order": "spins opposed in none of the Co–Co pairs at 2.31 Å, none at 2.45 Å and half at 4.42 Å", "energy_meV_per_magnetic_atom": 15.8}, {"order": "spins opposed in none of the Co–Co pairs at 2.31 Å, none at 2.45 Å and all at 4.42 Å", "energy_meV_per_magnetic_atom": 46}]}, "structure": {"cell": {"a": 4.787, "c": 8.248}, "sites": [["Nb", "4f", "1/3", "2/3", 0.0743], ["Co", "6h", 0.8277, 0.6554, 0.25], ["Ir", "2a", 0, 0, 0]], "relaxed_in": "r²SCAN", "starting_structure": "a calculated one from the Alexandria database"}, "ground_state": {"method": "r²SCAN", "program": "dft", "energy_above_hull_meV_per_atom": 55}, "notes_on_the_results": {"notes": ["By their coarse meshes of k-points, the list's energies can be several meV off.", "Spins are parallel out to 2.31 Å, and opposed in 2/3 of the Co–Co pairs at 2.47 Å.", "This is the lowest state found from 15 collinear starts. The list's distances and energies, per Co, are from rougher runs with fewer k-points, on the structure relaxed from parallel spins. With the two compared states relaxed and with the full k-points, this state lies 18.1 meV per Co below parallel spins. The list leaves out further states, from +51 up.", "In its magnetic order, a distortion shifts atoms by up to 0.04 Å, which is averaged out in the structure that is given."]}}